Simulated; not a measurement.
{"material": "amorphous Al₀.₅Y₀.₅O₁.₂₉N₀.₁₄ on GaN", "family": "amorphous insulators on GaN and silicon carbide", "design": {"channel": "GaN", "host": "Al", "guest": "Y", "share": 0.5, "nitrogen": 0.1}, "what": "one periodic stack of amorphous Al₀.₅Y₀.₅O₁.₂₉N₀.₁₄ and GaN(0001), with two interfaces", "formula": "Al24Ga120Y24H18N128O69", "method": "Quenched from the melt with the learned potential PET-MAD, and partly relaxed in r²SCAN with the channel's inner planes held. The barriers use this stack's line-up, HSE06 edges for the channel, and dielectric-dependent PBE0 edges for the vibrating glass. The channel is two mirrored halves, whose backs are capped with hydrogen and face each other across a gap.", "check_against_measurements": {"summary": "Barriers for holes were compared with 18 photoemission values from three groups, mostly of simple oxides on GaN. A change of insulator within one group's values was 0.63 eV off, against 1.03 eV for predicting no change, but among the metal oxides alone it was hardly better than predicting no change. Barriers for electrons failed the same check (1.6 eV off, no better than no change), and oxynitrides, the interface's own dipole and the other properties are unchecked.", "properties": {"barrier for holes": {"bar": "missed, with an error in a change of 0.63 eV, where 0.5 was allowed and predicting no change gives 1.03", "least_change_taken_as_resolved": "0.65 eV"}}, "failed": {"barrier for electrons": "an error in a change of 1.63 eV, against a bar of 0.50 and 1.60 for predicting no change"}}, "known_limit": "Against 12 measured cases on GaN and SiC, ten of this method's conduction edges were within about 0.8 eV, as often high as low. MgO's was about 3 eV too low, and that of an oxide of Al and Ti 1.5 eV too high. So a change in the barrier for electrons between insulators was no better than predicting none.", "caveats": ["By our own rule, a cell is partly crystallised if its cations' strongest Bragg peak is over half a perfect crystal's. Glassy ones have 0.15 to 0.4 of it, and some lie between.", "The hybrid's gaps of these glasses can miss those of real films by about 2 eV either way. Silica's is 9.9 eV against a measured 8.9 (Afanas'ev and Stesmans, 2000), and MgO's barriers on GaN are 2.3 eV for holes and 0.1 for electrons, against a measured 1.2 and 2.8 (Supardan and colleagues, 2019)."], "against_photoemission": "This very pair wasn't compared. In the check's Al₂O₃ on GaN, the insulator's conduction edge over the channel's valence edge is 0.13 eV above the median of 3 series of measurements (whose values span 0.8 eV), and the barrier for holes is within 0.1 eV of the median of 2 series of measurements (whose values span 0.8 eV). In the check's Al₀.₆₄Ti₀.₃₆O₁.₆₈ on GaN, the insulator's conduction edge over the channel's valence edge is 1.55 eV above one group's measured value, and the barrier for holes is 0.66 eV above one group's measured value. Nitrogen moves the valence edge, and this design may miss by another amount.", "quench_ps": 13.8, "partly_crystallised": false, "strongest_bragg_peak_of_the_cations": 0.195, "barriers_ev": {"electrons": 2.043, "holes": 0.283}, "r2scan_gap_at_one_k_point_ev": 1.212, "largest_force_left_ev_angstrom": 0.113, "structure_from_learned_potential": {"lattice_angstrom": [[9.567, 5.524, 0.0], [-9.567, 5.524, 0.0], [0.0, 0.0, 46.921]], "sites_fractional": [["Ga", 0.008, 0.5018, 0.6008], ["Ga", 0.1755, 0.8339, 0.599], ["Ga", 0.9952, 0.9979, 0.5987], ["Ga", 0.1696, 0.3335, 0.5995], ["Ga", 0.3407, 0.6683, 0.5965], ["Ga", 0.3345, 0.1665, 0.5975], ["Ga", 0.5027, 0.5018, 0.598], ["Ga", 0.6661, 0.8351, 0.5935], ["Ga", 0.5087, 0.0065, 0.5985], ["Ga", 0.6763, 0.3389, 0.5988], ["Ga", 0.8416, 0.6667, 0.5961], ["Ga", 0.8357, 0.1705, 0.597], ["N", 0.1712, 0.6668, 0.5845], ["N", 0.3382, 0.0016, 0.5847], ["N", 0.1643, 0.1639, 0.5853], ["N", 0.3355, 0.4985, 0.5839], ["N", 0.5003, 0.8381, 0.5826], ["N", 0.5056, 0.3356, 0.5857], ["N", 0.6721, 0.6673, 0.5844], ["N", 0.8353, 0.0032, 0.5833], ["N", 0.6716, 0.1726, 0.5837], ["N", 0.8415, 0.5013, 0.5841], ["N", 0.0083, 0.8379, 0.5854], ["N", 0.0045, 0.3354, 0.5852], ["Ga", 0.1664, 0.6662, 0.543], ["Ga", 0.3339, 0.9998, 0.5429], ["Ga", 0.166, 0.1665, 0.5431], ["Ga", 0.3331, 0.4993, 0.5425], ["Ga", 0.4989, 0.8342, 0.5417], ["Ga", 0.5013, 0.3337, 0.5431], ["Ga", 0.6671, 0.6658, 0.5422], ["Ga", 0.8345, 0.0014, 0.5419], ["Ga", 0.6671, 0.1674, 0.5425], ["Ga", 0.8347, 0.4993, 0.5427], ["Ga", 0.002, 0.8348, 0.5429], ["Ga", 0.0011, 0.3344, 0.5432], ["N", 0.0, 0.5, 0.529], ["N", 0.1667, 0.8333, 0.529], ["N", 0.0, 0.0, 0.529], ["N", 0.1667, 0.3333, 0.529], ["N", 0.3333, 0.6667, 0.529], ["N", 0.3333, 0.1667, 0.529], ["N", 0.5, 0.5, 0.529], ["N", 0.6667, 0.8333, 0.529], ["N", 0.5, 0.0, 0.529], ["N", 0.6667, 0.3333, 0.529], ["N", 0.8333, 0.6667, 0.529], ["N", 0.8333, 0.1667, 0.529], ["Ga", 0.0, 0.5, 0.4873], ["Ga", 0.1667, 0.8333, 0.4873], ["Ga", 0.0, 0.0, 0.4873], ["Ga", 0.1667, 0.3333, 0.4873], ["Ga", 0.3333, 0.6667, 0.4873], ["Ga", 0.3333, 0.1667, 0.4873], ["Ga", 0.5, 0.5, 0.4873], ["Ga", 0.6667, 0.8333, 0.4873], ["Ga", 0.5, 0.0, 0.4873], ["Ga", 0.6667, 0.3333, 0.4873], ["Ga", 0.8333, 0.6667, 0.4873], ["Ga", 0.8333, 0.1667, 0.4873], ["N", 0.1667, 0.6667, 0.4736], ["N", 0.3333, 1.0, 0.4736], ["N", 0.1667, 0.1667, 0.4736], ["N", 0.3333, 0.5, 0.4736], ["N", 0.5, 0.8333, 0.4736], ["N", 0.5, 0.3333, 0.4736], ["N", 0.6667, 0.6667, 0.4736], ["N", 0.8333, 1.0, 0.4736], ["N", 0.6667, 0.1667, 0.4736], ["N", 0.8333, 0.5, 0.4736], ["N", 0.0, 0.8333, 0.4736], ["N", 1.0, 0.3333, 0.4736], ["Ga", 0.1667, 0.6667, 0.4319], ["Ga", 0.3333, 1.0, 0.4319], ["Ga", 0.1667, 0.1667, 0.4319], ["Ga", 0.3333, 0.5, 0.4319], ["Ga", 0.5, 0.8333, 0.4319], ["Ga", 0.5, 0.3333, 0.4319], ["Ga", 0.6667, 0.6667, 0.4319], ["Ga", 0.8333, 1.0, 0.4319], ["Ga", 0.6667, 0.1667, 0.4319], ["Ga", 0.8333, 0.5, 0.4319], ["Ga", 0.0, 0.8333, 0.4319], ["Ga", 1.0, 0.3333, 0.4319], ["N", 0.0, 0.5, 0.4183], ["N", 0.1667, 0.8333, 0.4183], ["N", 0.0, 0.0, 0.4183], ["N", 0.1667, 0.3333, 0.4183], ["N", 0.3333, 0.6667, 0.4183], ["N", 0.3333, 0.1667, 0.4183], ["N", 0.5, 0.5, 0.4183], ["N", 0.6667, 0.8333, 0.4183], ["N", 0.5, 0.0, 0.4183], ["N", 0.6667, 0.3333, 0.4183], ["N", 0.8333, 0.6667, 0.4183], ["N", 0.8333, 0.1667, 0.4183], ["Ga", 0.0, 0.5, 0.3766], ["Ga", 0.1667, 0.8333, 0.3766], ["Ga", 0.0, 0.0, 0.3766], ["Ga", 0.1667, 0.3333, 0.3766], ["Ga", 0.3333, 0.6667, 0.3766], ["Ga", 0.3333, 0.1667, 0.3766], ["Ga", 0.5, 0.5, 0.3766], ["Ga", 0.6667, 0.8333, 0.3766], ["Ga", 0.5, 0.0, 0.3766], ["Ga", 0.6667, 0.3333, 0.3766], ["Ga", 0.8333, 0.6667, 0.3766], ["Ga", 0.8333, 0.1667, 0.3766], ["N", 0.1667, 0.6667, 0.3629], ["N", 0.3333, 1.0, 0.3629], ["N", 0.1667, 0.1667, 0.3629], ["N", 0.3333, 0.5, 0.3629], ["N", 0.5, 0.8333, 0.3629], ["N", 0.5, 0.3333, 0.3629], ["N", 0.6667, 0.6667, 0.3629], ["N", 0.8333, 1.0, 0.3629], ["N", 0.6667, 0.1667, 0.3629], ["N", 0.8333, 0.5, 0.3629], ["N", 0.0, 0.8333, 0.3629], ["N", 1.0, 0.3333, 0.3629], ["H", 0.3333, 1.0, 0.3412], ["H", 0.1667, 0.1667, 0.3412], ["H", 0.3333, 0.5, 0.3412], ["H", 0.5, 0.8333, 0.3412], ["H", 0.6667, 0.6667, 0.3412], ["H", 0.6667, 0.1667, 0.3412], ["H", 0.8333, 0.5, 0.3412], ["H", 0.0, 0.8333, 0.3412], ["H", 1.0, 0.3333, 0.3412], ["Ga", 0.0006, 0.4984, 0.0028], ["Ga", 0.1652, 0.8317, 0.0039], ["Ga", 0.0029, 0.0017, 0.9993], ["Ga", 0.1625, 0.3297, 0.9969], ["Ga", 0.3307, 0.6642, 0.0009], ["Ga", 0.3321, 0.1688, 0.0015], ["Ga", 0.497, 0.5007, 0.9956], ["Ga", 0.6654, 0.834, 0.0078], ["Ga", 0.4985, 0.0017, 0.9999], ["Ga", 0.6631, 0.3318, 0.998], ["Ga", 0.8303, 0.6683, 0.0], ["Ga", 0.8356, 0.1707, 0.9989], ["N", 0.167, 0.6661, 0.0152], ["N", 0.3342, 0.0017, 0.0149], ["N", 0.1651, 0.1677, 0.0142], ["N", 0.3325, 0.4981, 0.0123], ["N", 0.498, 0.8343, 0.0142], ["N", 0.5006, 0.338, 0.0123], ["N", 0.6608, 0.6642, 0.0135], ["N", 0.8344, 0.0015, 0.0126], ["N", 0.6658, 0.167, 0.0126], ["N", 0.8296, 0.4992, 0.013], ["N", 0.9969, 0.8325, 0.0142], ["N", 0.9992, 0.3311, 0.0147], ["Ga", 0.1667, 0.6661, 0.0564], ["Ga", 0.3341, 0.0011, 0.056], ["Ga", 0.1667, 0.1677, 0.0552], ["Ga", 0.3331, 0.4984, 0.0542], ["Ga", 0.4979, 0.8335, 0.0564], ["Ga", 0.5007, 0.3347, 0.0545], ["Ga", 0.6652, 0.6636, 0.0558], ["Ga", 0.836, 0.0027, 0.0558], ["Ga", 0.6671, 0.1675, 0.0547], ["Ga", 0.8324, 0.4993, 0.055], ["Ga", 0.9991, 0.8334, 0.0557], ["Ga", 0.0009, 0.3327, 0.0555], ["N", 0.0, 0.5, 0.069], ["N", 0.1667, 0.8333, 0.069], ["N", 0.0, 0.0, 0.069], ["N", 0.1667, 0.3333, 0.069], ["N", 0.3333, 0.6667, 0.069], ["N", 0.3333, 0.1667, 0.069], ["N", 0.5, 0.5, 0.069], ["N", 0.6667, 0.8333, 0.069], ["N", 0.5, 0.0, 0.069], ["N", 0.6667, 0.3333, 0.069], ["N", 0.8333, 0.6667, 0.069], ["N", 0.8333, 0.1667, 0.069], ["Ga", 0.0, 0.5, 0.1107], ["Ga", 0.1667, 0.8333, 0.1107], ["Ga", 0.0, 0.0, 0.1107], ["Ga", 0.1667, 0.3333, 0.1107], ["Ga", 0.3333, 0.6667, 0.1107], ["Ga", 0.3333, 0.1667, 0.1107], ["Ga", 0.5, 0.5, 0.1107], ["Ga", 0.6667, 0.8333, 0.1107], ["Ga", 0.5, 0.0, 0.1107], ["Ga", 0.6667, 0.3333, 0.1107], ["Ga", 0.8333, 0.6667, 0.1107], ["Ga", 0.8333, 0.1667, 0.1107], ["N", 0.1667, 0.6667, 0.1243], ["N", 0.3333, 1.0, 0.1243], ["N", 0.1667, 0.1667, 0.1243], ["N", 0.3333, 0.5, 0.1243], ["N", 0.5, 0.8333, 0.1243], ["N", 0.5, 0.3333, 0.1243], ["N", 0.6667, 0.6667, 0.1243], ["N", 0.8333, 1.0, 0.1243], ["N", 0.6667, 0.1667, 0.1243], ["N", 0.8333, 0.5, 0.1243], ["N", 0.0, 0.8333, 0.1243], ["N", 1.0, 0.3333, 0.1243], ["Ga", 0.1667, 0.6667, 0.1661], ["Ga", 0.3333, 1.0, 0.1661], ["Ga", 0.1667, 0.1667, 0.1661], ["Ga", 0.3333, 0.5, 0.1661], ["Ga", 0.5, 0.8333, 0.1661], ["Ga", 0.5, 0.3333, 0.1661], ["Ga", 0.6667, 0.6667, 0.1661], ["Ga", 0.8333, 1.0, 0.1661], ["Ga", 0.6667, 0.1667, 0.1661], ["Ga", 0.8333, 0.5, 0.1661], ["Ga", 0.0, 0.8333, 0.1661], ["Ga", 1.0, 0.3333, 0.1661], ["N", 0.0, 0.5, 0.1797], ["N", 0.1667, 0.8333, 0.1797], ["N", 0.0, 0.0, 0.1797], ["N", 0.1667, 0.3333, 0.1797], ["N", 0.3333, 0.6667, 0.1797], ["N", 0.3333, 0.1667, 0.1797], ["N", 0.5, 0.5, 0.1797], ["N", 0.6667, 0.8333, 0.1797], ["N", 0.5, 0.0, 0.1797], ["N", 0.6667, 0.3333, 0.1797], ["N", 0.8333, 0.6667, 0.1797], ["N", 0.8333, 0.1667, 0.1797], ["Ga", 0.0, 0.5, 0.2214], ["Ga", 0.1667, 0.8333, 0.2214], ["Ga", 0.0, 0.0, 0.2214], ["Ga", 0.1667, 0.3333, 0.2214], ["Ga", 0.3333, 0.6667, 0.2214], ["Ga", 0.3333, 0.1667, 0.2214], ["Ga", 0.5, 0.5, 0.2214], ["Ga", 0.6667, 0.8333, 0.2214], ["Ga", 0.5, 0.0, 0.2214], ["Ga", 0.6667, 0.3333, 0.2214], ["Ga", 0.8333, 0.6667, 0.2214], ["Ga", 0.8333, 0.1667, 0.2214], ["N", 0.1667, 0.6667, 0.235], ["N", 0.3333, 1.0, 0.235], ["N", 0.1667, 0.1667, 0.235], ["N", 0.3333, 0.5, 0.235], ["N", 0.5, 0.8333, 0.235], ["N", 0.5, 0.3333, 0.235], ["N", 0.6667, 0.6667, 0.235], ["N", 0.8333, 1.0, 0.235], ["N", 0.6667, 0.1667, 0.235], ["N", 0.8333, 0.5, 0.235], ["N", 0.0, 0.8333, 0.235], ["N", 1.0, 0.3333, 0.235], ["H", 0.3333, 1.0, 0.2568], ["H", 0.1667, 0.1667, 0.2568], ["H", 0.3333, 0.5, 0.2568], ["H", 0.5, 0.8333, 0.2568], ["H", 0.6667, 0.6667, 0.2568], ["H", 0.6667, 0.1667, 0.2568], ["H", 0.8333, 0.5, 0.2568], ["H", 0.0, 0.8333, 0.2568], ["H", 1.0, 0.3333, 0.2568], ["O", 0.7293, 0.6254, 0.8269], ["N", 0.0296, 0.5194, 0.6414], ["O", 0.6036, 0.4863, 0.894], ["O", 0.0308, 0.9998, 0.9609], ["O", 0.0669, 0.4093, 0.7793], ["Al", 0.6644, 0.2554, 0.8298], ["O", 0.165, 0.7427, 0.7946], ["O", 0.5584, 0.9515, 0.8973], ["O", 0.254, 0.1068, 0.6943], ["Y", 0.0033, 0.0022, 0.8174], ["Y", 0.6968, 0.6778, 0.9224], ["Y", 0.6315, 0.3435, 0.7151], ["O", 0.177, 0.015, 0.9145], ["O", 0.5768, 0.5402, 0.7752], ["Al", 0.5265, 0.6857, 0.6512], ["O", 0.6535, 0.3247, 0.9577], ["Y", 0.2068, 0.3811, 0.8131], ["Al", 0.8693, 0.519, 0.655], ["Al", 0.4445, 0.479, 0.7491], ["Y", 0.3074, 0.5193, 0.9317], ["O", 0.2975, 0.9345, 0.8625], ["Y", 0.11, 0.1749, 0.9231], ["O", 0.8459, 0.3341, 0.9181], ["N", 0.3154, 0.3206, 0.8991], ["O", 0.0566, 0.4395, 0.7218], ["O", 0.4149, 0.4695, 0.8423], ["N", 0.9487, 0.8325, 0.7858], ["Al", 0.9224, 0.7222, 0.7135], ["O", 0.4404, 0.2304, 0.7426], ["Y", 0.7903, 0.5442, 0.8617], ["O", 0.6829, 0.119, 0.8139], ["N", 0.8543, 0.5488, 0.6938], ["O", 0.5349, 0.0526, 0.6369], ["O", 0.4921, 0.5181, 0.6374], ["O", 0.8117, 0.257, 0.686], ["Al", 0.2049, 0.6714, 0.651], ["O", 0.3268, 0.6104, 0.8022], ["Y", 0.9642, 0.3484, 0.8766], ["O", 0.6395, 0.8415, 0.6322], ["O", 0.357, 0.6724, 0.6363], ["Y", 0.3445, 0.3355, 0.6632], ["O", 0.2565, 0.9976, 0.7659], ["Al", 0.0661, 0.0425, 0.6981], ["O", 0.7987, 0.3953, 0.7464], ["Y", 0.6639, 0.1342, 0.9298], ["Al", 0.3292, 0.8325, 0.9485], ["Al", 0.2637, 0.0981, 0.7347], ["O", 0.2119, 0.828, 0.6385], ["Y", 0.4675, 0.3036, 0.9298], ["O", 0.7157, 0.9673, 0.6846], ["O", 0.321, 0.1523, 0.9621], ["O", 0.9891, 0.1467, 0.6898], ["Y", 0.794, 0.5879, 0.7848], ["O", 0.4878, 0.9816, 0.9603], ["O", 0.4722, 0.6402, 0.8958], ["O", 0.2237, 0.1751, 0.8218], ["Y", 0.3543, 0.0242, 0.6627], ["Y", 0.5502, 0.6538, 0.8135], ["N", 0.7546, 0.8516, 0.8952], ["O", 0.3368, 0.6886, 0.9616], ["O", 0.488, 0.2133, 0.8312], ["O", 0.7255, 0.3598, 0.6385], ["Al", 0.6805, 0.1958, 0.6568], ["O", 0.881, 0.6561, 0.9051], ["O", 0.9524, 0.1549, 0.8939], ["Y", 0.3092, 0.1515, 0.863], ["Al", 0.4448, 0.4775, 0.8789], ["Y", 0.2027, 0.614, 0.764], ["Al", 0.9933, 0.3513, 0.9437], ["Y", 0.0867, 0.8215, 0.8878], ["O", 0.0233, 0.6524, 0.8567], ["O", 0.8062, 0.6622, 0.9616], ["O", 0.1734, 0.326, 0.6388], ["O", 0.8439, 0.1843, 0.9598], ["O", 0.4873, 0.6697, 0.6883], ["O", 0.8362, 0.129, 0.74], ["Y", 0.8397, 0.2621, 0.7789], ["Al", 0.8787, 0.7949, 0.6565], ["O", 0.1199, 0.4581, 0.8441], ["O", 0.2819, 0.8238, 0.913], ["O", 0.8769, 0.6646, 0.6354], ["O", 0.693, 0.8721, 0.7937], ["N", 0.0798, 0.061, 0.7363], ["Y", 0.048, 0.3619, 0.6719], ["Al", 0.3192, 0.5794, 0.7034], ["O", 0.548, 0.1894, 0.6819], ["O", 0.9207, 0.9524, 0.638], ["O", 0.2996, 0.3421, 0.7688], ["O", 0.0425, 0.9777, 0.8648], ["Al", 0.1785, 0.9901, 0.9508], ["O", 0.1875, 0.846, 0.9641], ["Y", 0.2133, 0.6865, 0.8349], ["O", 0.4933, 0.5055, 0.9554], ["Al", 0.688, 0.9674, 0.8232], ["O", 0.7082, 0.7112, 0.6686], ["O", 0.3635, 0.5837, 0.7399], ["O", 0.7643, 0.3324, 0.8605], ["Al", 0.6363, 0.664, 0.7026], ["O", 0.8443, 0.0265, 0.8424], ["O", 0.2285, 0.6529, 0.6872], ["Al", 0.0998, 0.8285, 0.7713], ["Y", 0.0944, 0.2708, 0.7439], ["Y", 0.8508, 0.5127, 0.9398], ["O", 0.9796, 0.1437, 0.7872], ["O", 0.5566, 0.8263, 0.8449], ["Al", 0.7787, 0.9841, 0.6501], ["O", 0.1058, 0.4449, 0.9126], ["O", 0.5391, 0.4882, 0.716], ["O", 0.3261, 0.1637, 0.6366], ["O", 0.8147, 0.1504, 0.6369], ["Al", 0.4081, 0.9649, 0.8921], ["Al", 0.8202, 0.1183, 0.703], ["Al", 0.9455, 0.5104, 0.724], ["O", 0.479, 0.1403, 0.9044], ["Al", 0.5865, 0.8197, 0.8823], ["O", 0.7803, 0.7479, 0.7267], ["Al", 0.892, 0.9936, 0.8761], ["Y", 0.8529, 0.9329, 0.7583], ["N", 0.1447, 0.3309, 0.9577], ["Y", 0.3868, 0.2078, 0.7901], ["O", 0.2454, 0.3986, 0.6954], ["O", 0.7582, 0.3862, 0.8036], ["O", 0.004, 0.496, 0.9637], ["O", 0.9918, 0.8622, 0.6866], ["N", 0.0255, 0.6903, 0.7417]]}, "structure_after_r2scan": {"lattice_angstrom": [[9.567, 5.524, 0.0], [-9.567, 5.524, 0.0], [0.0, 0.0, 46.921]], "sites_fractional": [["Ga", 0.0052, 0.5002, 0.6007], ["Ga", 0.1738, 0.832, 0.5991], ["Ga", 0.9926, 0.9957, 0.599], ["Ga", 0.1677, 0.3326, 0.5999], ["Ga", 0.3389, 0.6671, 0.5964], ["Ga", 0.3322, 0.1649, 0.5978], ["Ga", 0.5007, 0.5003, 0.5981], ["Ga", 0.6642, 0.8339, 0.5938], ["Ga", 0.5064, 0.0053, 0.5984], ["Ga", 0.6744, 0.3372, 0.5987], ["Ga", 0.8392, 0.665, 0.5964], ["Ga", 0.8333, 0.1684, 0.5971], ["N", 0.1696, 0.6656, 0.5843], ["N", 0.3361, 0.0004, 0.5847], ["N", 0.1621, 0.1625, 0.5854], ["N", 0.334, 0.4973, 0.5838], ["N", 0.4988, 0.8371, 0.5826], ["N", 0.5038, 0.3341, 0.5857], ["N", 0.6704, 0.6664, 0.5844], ["N", 0.8335, 0.0015, 0.5833], ["N", 0.6699, 0.1712, 0.5835], ["N", 0.8393, 0.5002, 0.5839], ["N", 0.0065, 0.8362, 0.5855], ["N", 0.0024, 0.3336, 0.5852], ["Ga", 0.1664, 0.6662, 0.543], ["Ga", 0.3338, 0.9997, 0.5431], ["Ga", 0.1656, 0.1664, 0.5434], ["Ga", 0.3328, 0.4991, 0.5427], ["Ga", 0.4988, 0.8343, 0.5418], ["Ga", 0.5011, 0.3335, 0.5433], ["Ga", 0.667, 0.6658, 0.5425], ["Ga", 0.8343, 0.0013, 0.5421], ["Ga", 0.6669, 0.1673, 0.5425], ["Ga", 0.8346, 0.4993, 0.5428], ["Ga", 0.002, 0.8347, 0.5432], ["Ga", 0.0009, 0.3342, 0.5435], ["N", 0.0, 0.5, 0.529], ["N", 0.1667, 0.8333, 0.529], ["N", 0.0, 0.0, 0.529], ["N", 0.1667, 0.3333, 0.529], ["N", 0.3333, 0.6667, 0.529], ["N", 0.3333, 0.1667, 0.529], ["N", 0.5, 0.5, 0.529], ["N", 0.6667, 0.8333, 0.529], ["N", 0.5, 0.0, 0.529], ["N", 0.6667, 0.3333, 0.529], ["N", 0.8333, 0.6667, 0.529], ["N", 0.8333, 0.1667, 0.529], ["Ga", 0.0, 0.5, 0.4873], ["Ga", 0.1667, 0.8333, 0.4873], ["Ga", 0.0, 0.0, 0.4873], ["Ga", 0.1667, 0.3333, 0.4873], ["Ga", 0.3333, 0.6667, 0.4873], ["Ga", 0.3333, 0.1667, 0.4873], ["Ga", 0.5, 0.5, 0.4873], ["Ga", 0.6667, 0.8333, 0.4873], ["Ga", 0.5, 0.0, 0.4873], ["Ga", 0.6667, 0.3333, 0.4873], ["Ga", 0.8333, 0.6667, 0.4873], ["Ga", 0.8333, 0.1667, 0.4873], ["N", 0.1667, 0.6667, 0.4736], ["N", 0.3333, 1.0, 0.4736], ["N", 0.1667, 0.1667, 0.4736], ["N", 0.3333, 0.5, 0.4736], ["N", 0.5, 0.8333, 0.4736], ["N", 0.5, 0.3333, 0.4736], ["N", 0.6667, 0.6667, 0.4736], ["N", 0.8333, 1.0, 0.4736], ["N", 0.6667, 0.1667, 0.4736], ["N", 0.8333, 0.5, 0.4736], ["N", 0.0, 0.8333, 0.4736], ["N", 1.0, 0.3333, 0.4736], ["Ga", 0.1667, 0.6667, 0.4319], ["Ga", 0.3333, 1.0, 0.4319], ["Ga", 0.1667, 0.1667, 0.4319], ["Ga", 0.3333, 0.5, 0.4319], ["Ga", 0.5, 0.8333, 0.4319], ["Ga", 0.5, 0.3333, 0.4319], ["Ga", 0.6667, 0.6667, 0.4319], ["Ga", 0.8333, 1.0, 0.4319], ["Ga", 0.6667, 0.1667, 0.4319], ["Ga", 0.8333, 0.5, 0.4319], ["Ga", 0.0, 0.8333, 0.4319], ["Ga", 1.0, 0.3333, 0.4319], ["N", 0.0, 0.5, 0.4183], ["N", 0.1667, 0.8333, 0.4183], ["N", 0.0, 0.0, 0.4183], ["N", 0.1667, 0.3333, 0.4183], ["N", 0.3333, 0.6667, 0.4183], ["N", 0.3333, 0.1667, 0.4183], ["N", 0.5, 0.5, 0.4183], ["N", 0.6667, 0.8333, 0.4183], ["N", 0.5, 0.0, 0.4183], ["N", 0.6667, 0.3333, 0.4183], ["N", 0.8333, 0.6667, 0.4183], ["N", 0.8333, 0.1667, 0.4183], ["Ga", 0.0, 0.5, 0.3766], ["Ga", 0.1667, 0.8333, 0.3766], ["Ga", 0.0, 0.0, 0.3766], ["Ga", 0.1667, 0.3333, 0.3766], ["Ga", 0.3333, 0.6667, 0.3766], ["Ga", 0.3333, 0.1667, 0.3766], ["Ga", 0.5, 0.5, 0.3766], ["Ga", 0.6667, 0.8333, 0.3766], ["Ga", 0.5, 0.0, 0.3766], ["Ga", 0.6667, 0.3333, 0.3766], ["Ga", 0.8333, 0.6667, 0.3766], ["Ga", 0.8333, 0.1667, 0.3766], ["N", 0.1667, 0.6667, 0.3629], ["N", 0.3333, 1.0, 0.3629], ["N", 0.1667, 0.1667, 0.3629], ["N", 0.3333, 0.5, 0.3629], ["N", 0.5, 0.8333, 0.3629], ["N", 0.5, 0.3333, 0.3629], ["N", 0.6667, 0.6667, 0.3629], ["N", 0.8333, 1.0, 0.3629], ["N", 0.6667, 0.1667, 0.3629], ["N", 0.8333, 0.5, 0.3629], ["N", 0.0, 0.8333, 0.3629], ["N", 1.0, 0.3333, 0.3629], ["H", 0.3333, 1.0, 0.3412], ["H", 0.1667, 0.1667, 0.3412], ["H", 0.3333, 0.5, 0.3412], ["H", 0.5, 0.8333, 0.3412], ["H", 0.6667, 0.6667, 0.3412], ["H", 0.6667, 0.1667, 0.3412], ["H", 0.8333, 0.5, 0.3412], ["H", 0.0, 0.8333, 0.3412], ["H", 1.0, 0.3333, 0.3412], ["Ga", 0.9999, 0.4981, 0.0023], ["Ga", 0.1651, 0.8317, 0.0036], ["Ga", 0.0028, 0.0015, 0.9991], ["Ga", 0.1614, 0.329, 0.9967], ["Ga", 0.3304, 0.6635, 0.0006], ["Ga", 0.3315, 0.168, 0.0011], ["Ga", 0.496, 0.5, 0.9954], ["Ga", 0.6651, 0.8337, 0.0074], ["Ga", 0.4983, 0.0012, 0.9995], ["Ga", 0.6621, 0.3312, 0.9976], ["Ga", 0.8297, 0.6681, 0.9996], ["Ga", 0.8349, 0.1705, 0.9986], ["N", 0.1666, 0.6659, 0.0149], ["N", 0.3343, 0.0014, 0.0147], ["N", 0.1653, 0.1673, 0.0142], ["N", 0.332, 0.498, 0.0123], ["N", 0.4977, 0.8339, 0.014], ["N", 0.4999, 0.3372, 0.0123], ["N", 0.6604, 0.664, 0.0134], ["N", 0.8344, 0.0015, 0.0127], ["N", 0.6652, 0.1666, 0.0126], ["N", 0.8291, 0.4988, 0.0129], ["N", 0.9968, 0.832, 0.0141], ["N", 0.9984, 0.3311, 0.0146], ["Ga", 0.1666, 0.6661, 0.0561], ["Ga", 0.3342, 0.0012, 0.0558], ["Ga", 0.1668, 0.1678, 0.055], ["Ga", 0.333, 0.4984, 0.0541], ["Ga", 0.4978, 0.8335, 0.0561], ["Ga", 0.5005, 0.3346, 0.0543], ["Ga", 0.6651, 0.6635, 0.0556], ["Ga", 0.8361, 0.0028, 0.0555], ["Ga", 0.6669, 0.1675, 0.0545], ["Ga", 0.8321, 0.4991, 0.0547], ["Ga", 0.9991, 0.8333, 0.0554], ["Ga", 0.0008, 0.3328, 0.0553], ["N", 0.0, 0.5, 0.069], ["N", 0.1667, 0.8333, 0.069], ["N", 0.0, 0.0, 0.069], ["N", 0.1667, 0.3333, 0.069], ["N", 0.3333, 0.6667, 0.069], ["N", 0.3333, 0.1667, 0.069], ["N", 0.5, 0.5, 0.069], ["N", 0.6667, 0.8333, 0.069], ["N", 0.5, 0.0, 0.069], ["N", 0.6667, 0.3333, 0.069], ["N", 0.8333, 0.6667, 0.069], ["N", 0.8333, 0.1667, 0.069], ["Ga", 0.0, 0.5, 0.1107], ["Ga", 0.1667, 0.8333, 0.1107], ["Ga", 0.0, 0.0, 0.1107], ["Ga", 0.1667, 0.3333, 0.1107], ["Ga", 0.3333, 0.6667, 0.1107], ["Ga", 0.3333, 0.1667, 0.1107], ["Ga", 0.5, 0.5, 0.1107], ["Ga", 0.6667, 0.8333, 0.1107], ["Ga", 0.5, 0.0, 0.1107], ["Ga", 0.6667, 0.3333, 0.1107], ["Ga", 0.8333, 0.6667, 0.1107], ["Ga", 0.8333, 0.1667, 0.1107], ["N", 0.1667, 0.6667, 0.1243], ["N", 0.3333, 1.0, 0.1243], ["N", 0.1667, 0.1667, 0.1243], ["N", 0.3333, 0.5, 0.1243], ["N", 0.5, 0.8333, 0.1243], ["N", 0.5, 0.3333, 0.1243], ["N", 0.6667, 0.6667, 0.1243], ["N", 0.8333, 1.0, 0.1243], ["N", 0.6667, 0.1667, 0.1243], ["N", 0.8333, 0.5, 0.1243], ["N", 0.0, 0.8333, 0.1243], ["N", 1.0, 0.3333, 0.1243], ["Ga", 0.1667, 0.6667, 0.1661], ["Ga", 0.3333, 1.0, 0.1661], ["Ga", 0.1667, 0.1667, 0.1661], ["Ga", 0.3333, 0.5, 0.1661], ["Ga", 0.5, 0.8333, 0.1661], ["Ga", 0.5, 0.3333, 0.1661], ["Ga", 0.6667, 0.6667, 0.1661], ["Ga", 0.8333, 1.0, 0.1661], ["Ga", 0.6667, 0.1667, 0.1661], ["Ga", 0.8333, 0.5, 0.1661], ["Ga", 0.0, 0.8333, 0.1661], ["Ga", 1.0, 0.3333, 0.1661], ["N", 0.0, 0.5, 0.1797], ["N", 0.1667, 0.8333, 0.1797], ["N", 0.0, 0.0, 0.1797], ["N", 0.1667, 0.3333, 0.1797], ["N", 0.3333, 0.6667, 0.1797], ["N", 0.3333, 0.1667, 0.1797], ["N", 0.5, 0.5, 0.1797], ["N", 0.6667, 0.8333, 0.1797], ["N", 0.5, 0.0, 0.1797], ["N", 0.6667, 0.3333, 0.1797], ["N", 0.8333, 0.6667, 0.1797], ["N", 0.8333, 0.1667, 0.1797], ["Ga", 0.0, 0.5, 0.2214], ["Ga", 0.1667, 0.8333, 0.2214], ["Ga", 0.0, 0.0, 0.2214], ["Ga", 0.1667, 0.3333, 0.2214], ["Ga", 0.3333, 0.6667, 0.2214], ["Ga", 0.3333, 0.1667, 0.2214], ["Ga", 0.5, 0.5, 0.2214], ["Ga", 0.6667, 0.8333, 0.2214], ["Ga", 0.5, 0.0, 0.2214], ["Ga", 0.6667, 0.3333, 0.2214], ["Ga", 0.8333, 0.6667, 0.2214], ["Ga", 0.8333, 0.1667, 0.2214], ["N", 0.1667, 0.6667, 0.235], ["N", 0.3333, 1.0, 0.235], ["N", 0.1667, 0.1667, 0.235], ["N", 0.3333, 0.5, 0.235], ["N", 0.5, 0.8333, 0.235], ["N", 0.5, 0.3333, 0.235], ["N", 0.6667, 0.6667, 0.235], ["N", 0.8333, 1.0, 0.235], ["N", 0.6667, 0.1667, 0.235], ["N", 0.8333, 0.5, 0.235], ["N", 0.0, 0.8333, 0.235], ["N", 1.0, 0.3333, 0.235], ["H", 0.3333, 1.0, 0.2568], ["H", 0.1667, 0.1667, 0.2568], ["H", 0.3333, 0.5, 0.2568], ["H", 0.5, 0.8333, 0.2568], ["H", 0.6667, 0.6667, 0.2568], ["H", 0.6667, 0.1667, 0.2568], ["H", 0.8333, 0.5, 0.2568], ["H", 0.0, 0.8333, 0.2568], ["H", 1.0, 0.3333, 0.2568], ["O", 0.7211, 0.6177, 0.8269], ["N", 0.0249, 0.5163, 0.6411], ["O", 0.5982, 0.482, 0.8936], ["O", 0.0299, 0.9983, 0.9608], ["O", 0.0604, 0.4036, 0.7795], ["Al", 0.6578, 0.2491, 0.8298], ["O", 0.1571, 0.7364, 0.7949], ["O", 0.5525, 0.948, 0.8967], ["O", 0.247, 0.1012, 0.6943], ["Y", 0.9963, 0.997, 0.8172], ["Y", 0.6936, 0.6752, 0.9218], ["Y", 0.6247, 0.3368, 0.7156], ["O", 0.1743, 0.0134, 0.9141], ["O", 0.5709, 0.5379, 0.7751], ["Al", 0.5222, 0.6825, 0.6514], ["O", 0.6506, 0.3234, 0.9575], ["Y", 0.2009, 0.3744, 0.813], ["Al", 0.8647, 0.5151, 0.6552], ["Al", 0.4377, 0.4738, 0.7494], ["Y", 0.3042, 0.5159, 0.9312], ["O", 0.2914, 0.9325, 0.8625], ["Y", 0.1051, 0.1723, 0.9225], ["O", 0.8431, 0.3327, 0.918], ["N", 0.3109, 0.3191, 0.8994], ["O", 0.0512, 0.4356, 0.722], ["O", 0.4079, 0.4622, 0.8422], ["N", 0.9411, 0.8267, 0.7858], ["Al", 0.9167, 0.7172, 0.7139], ["O", 0.4335, 0.2213, 0.7425], ["Y", 0.7843, 0.5375, 0.8614], ["O", 0.675, 0.113, 0.8136], ["N", 0.8484, 0.5444, 0.6939], ["O", 0.5298, 0.0513, 0.6366], ["O", 0.4885, 0.515, 0.6373], ["O", 0.8061, 0.2532, 0.6859], ["Al", 0.2008, 0.6666, 0.6508], ["O", 0.3196, 0.6042, 0.8023], ["Y", 0.959, 0.3453, 0.8763], ["O", 0.6351, 0.8386, 0.6323], ["O", 0.3541, 0.6703, 0.636], ["Y", 0.341, 0.3329, 0.6639], ["O", 0.2481, 0.9905, 0.7657], ["Al", 0.0588, 0.0375, 0.6981], ["O", 0.7918, 0.3889, 0.7465], ["Y", 0.6615, 0.1317, 0.9287], ["Al", 0.3283, 0.831, 0.9482], ["Al", 0.2553, 0.0921, 0.7348], ["O", 0.2099, 0.8249, 0.6383], ["Y", 0.4649, 0.3022, 0.9292], ["O", 0.7035, 0.9646, 0.6843], ["O", 0.3203, 0.1508, 0.9619], ["O", 0.9783, 0.1373, 0.6884], ["Y", 0.787, 0.5827, 0.7849], ["O", 0.4881, 0.9794, 0.96], ["O", 0.4664, 0.636, 0.8952], ["O", 0.2174, 0.169, 0.8216], ["Y", 0.3501, 0.0215, 0.6632], ["Y", 0.5434, 0.6489, 0.8135], ["N", 0.7481, 0.8481, 0.895], ["O", 0.3343, 0.6862, 0.9614], ["O", 0.482, 0.2084, 0.8312], ["O", 0.7228, 0.3562, 0.6381], ["Al", 0.676, 0.1927, 0.6568], ["O", 0.8748, 0.6523, 0.9046], ["O", 0.9464, 0.1513, 0.8934], ["Y", 0.3038, 0.1483, 0.8626], ["Al", 0.44, 0.4736, 0.8787], ["Y", 0.1954, 0.6087, 0.7641], ["Al", 0.9897, 0.3488, 0.9435], ["Y", 0.0803, 0.818, 0.8873], ["O", 0.0178, 0.6443, 0.8573], ["O", 0.8039, 0.6607, 0.9615], ["O", 0.1722, 0.3271, 0.6389], ["O", 0.84, 0.1828, 0.9597], ["O", 0.478, 0.6576, 0.6882], ["O", 0.8313, 0.125, 0.7398], ["Y", 0.8338, 0.2566, 0.779], ["Al", 0.8727, 0.7902, 0.6569], ["O", 0.1132, 0.4507, 0.8438], ["O", 0.2784, 0.8209, 0.9129], ["O", 0.8702, 0.6601, 0.6355], ["O", 0.6843, 0.8664, 0.7934], ["N", 0.0724, 0.0564, 0.736], ["Y", 0.0427, 0.3584, 0.6724], ["Al", 0.3102, 0.5678, 0.7038], ["O", 0.5433, 0.1878, 0.6815], ["O", 0.9139, 0.9464, 0.6377], ["O", 0.2943, 0.3347, 0.7687], ["O", 0.0353, 0.973, 0.8648], ["Al", 0.1776, 0.9899, 0.9502], ["O", 0.1882, 0.847, 0.9639], ["Y", 0.2063, 0.678, 0.8346], ["O", 0.4901, 0.5037, 0.9555], ["Al", 0.6805, 0.9617, 0.823], ["O", 0.7021, 0.71, 0.6689], ["O", 0.3569, 0.5774, 0.7401], ["O", 0.7569, 0.3246, 0.8606], ["Al", 0.6294, 0.6553, 0.7027], ["O", 0.8366, 0.0209, 0.8422], ["O", 0.2212, 0.6397, 0.6865], ["Al", 0.092, 0.8219, 0.7714], ["Y", 0.0878, 0.2652, 0.7442], ["Y", 0.8463, 0.51, 0.9394], ["O", 0.973, 0.1387, 0.7872], ["O", 0.5494, 0.8209, 0.8447], ["Al", 0.7739, 0.9809, 0.6506], ["O", 0.102, 0.4373, 0.9124], ["O", 0.5307, 0.4802, 0.7162], ["O", 0.3223, 0.1615, 0.6367], ["O", 0.8092, 0.1459, 0.6366], ["Al", 0.4026, 0.9619, 0.8918], ["Al", 0.8131, 0.1136, 0.7029], ["Al", 0.9382, 0.5046, 0.7243], ["O", 0.4754, 0.1371, 0.9045], ["Al", 0.58, 0.8155, 0.882], ["O", 0.7729, 0.741, 0.7266], ["Al", 0.8852, 0.9898, 0.8758], ["Y", 0.8466, 0.9278, 0.7583], ["N", 0.141, 0.328, 0.9577], ["Y", 0.3793, 0.1987, 0.79], ["O", 0.236, 0.3863, 0.6964], ["O", 0.7522, 0.381, 0.804], ["O", 0.0002, 0.4939, 0.9634], ["O", 0.9853, 0.8571, 0.6868], ["N", 0.0201, 0.685, 0.7416]]}, "definitions": "The barrier for holes is the channel's valence edge less the insulator's, and that for electrons is the insulator's conduction edge less the channel's. By our own rule, the glass's valence edge passes over one filled level for every 20 anions, which in oxides usually puts it 0.2 to 0.7 eV under the highest, and with nitrogen can put it further. Its conduction edge passes over up to as many empty levels that are spread over fewer than ten atoms.", "run_times": ["r²SCAN and HSE06 on the channel's crystal (4 atoms): 11 s on 16 vCPUs (Intel Xeon).", "melt, quench and vibrations of the glass with PET-MAD, 6 runs (112 atoms): 2,210 to 2,856 s each on 4 vCPUs (AMD EPYC).", "r²SCAN relaxation of the glass in the DFT code, 6 runs (112 atoms): 178 to 834 s each on 16 vCPUs (AMD EPYC, Intel Xeon).", "levels of the glass in the DFT code, once with HSE06 and twice with dielectric-dependent PBE0, 6 runs (112 atoms): 197 to 397 s each on 16 vCPUs (AMD EPYC, Intel Xeon).", "melt and quench of the insulator on the channel with PET-MAD, 10 runs (293 atoms): 1,160 to 1,787 s each on 16 vCPUs (AMD EPYC, Intel Xeon).", "r²SCAN relaxation of the stack in the DFT code, 10 runs (383 atoms): 338 to 972 s each on 16 vCPUs (AMD EPYC, Intel Xeon)."]}